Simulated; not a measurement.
{"formula": "Sc2PtAu6", "space_group": "C2/m", "property": "optical response and colour of a metal", "method": {"name": "r²SCAN", "program": "dft", "known_error": "In our tests on 21 metals, its reflectance near 633 nm missed the measured one by 4 percentage points in the median, but by 19 to 28 in copper, TiN and AuAl₂, and in an earlier test by 38 in VN."}, "notes": ["The spectrum is that of independent particles, without local fields or spin–orbit coupling. The free electrons' damping isn't calculated, but taken as 0.1 eV. The transitions between bands are smeared by 0.1 eV, and their lifetimes, which would smooth peaks and dips, are left out.", "A reflectance is a flat surface's at normal incidence, and the colour is that of its mirror reflection in daylight. They and ε are means over polarisations. The film is free-standing and has that mean ε, and the sunlight is AM1.5G. The sphere is far smaller than the wavelength, and a value for a range is a mean over photon energy. The dip is the lowest clear local minimum from 390 to 750 nm, and its place is only rough.", "r²SCAN puts the filled d bands of Au too high, so any transitions from them begin too low, in a true metal by some tenths of an eV.", "The lowest plasmon is taken as the first energy at which ε₁ rises through zero with an ε₂ under 2, or under 5 if that zero is sharp. The strongest peak of energy loss can lie far higher. Over 8 eV ε₁ often grazes zero, so the plasmon can be many eV wide, and another zero could have counted. Its energy hasn't been tested against measurement."], "values": {"unscreened_plasma_energy_of_free_electrons_eV": 4.42, "least_unscreened_plasma_energy_over_polarisations_eV": 4.0, "polarisation_of_plasmon_and_onset": "in the direction in which the crystal conducts best", "lowest_plasmon_eV": 10.85, "interband_onset_eV": null, "reflectance_percent": {"450 nm": 47, "550 nm": 51, "633 nm": 51, "650 nm": 52}, "permittivity_at_633_nm": {"ε1": 1.4, "ε2": 18}, "dip_in_reflectance": {"wavelength_nm": 400, "reflectance_percent": 46}, "interband_ε2": {"0.5 eV": 58, "0.75 eV": 32, "1 eV": 29, "1.25 eV": 24, "1.5 eV": 21, "2 eV": 18, "3 eV": 14, "5 eV": 8.1}, "colour_CIELAB": {"L*": 76, "a*": -1, "b*": 3, "C*": 3}, "sunlight_absorbed_by_an_opaque_piece_percent": 43, "daylight_through_a_10_nm_film_percent": 25, "width_of_hyperbolic_range_eV": 0.0, "absorption_of_a_small_sphere_in_water_um2_per_um3": {"400 to 700 nm": 15, "700 to 1350 nm": 6.0}, "mean_interband_ε2_from_800_to_2500_nm": 30}, "structure": {"cell": {"a": 12.99, "b": 3.893, "c": 6.772, "beta": 111.87}, "sites": [["Sc", "4i", 0.4415, 0, 0.6855], ["Pt", "2a", 0, 0, 0], ["Au", "4i", 0.1035, 0, 0.6638], ["Au", "4i", 0.2252, 0, 0.3348], ["Au", "4i", 0.3363, 0, 0.9975]], "relaxed_in": "r²SCAN", "starting_structure": "a calculated one from the Alexandria database"}, "ground_state": {"method": "r²SCAN", "program": "dft", "energy_above_hull_meV_per_atom": 76, "magnetic_order": "none"}, "notes_on_the_results": {"notes": ["The free electrons' plasma energy is 4.42 eV (4.9 at 21° from a, 4.3 along b and 4.0 at 43° from c). The plasmon is given for light polarised in the direction in which the crystal conducts best. That polarisation's ε₁ first rises through zero at 1.88 eV, but with an ε₂ of 16 that is too damped to count as a plasmon. The lowest zero that is sharp, or has little loss, is the plasmon at 10.85 eV.", "For light polarised in the direction in which the crystal conducts best, the ε₂ of the transitions between bands is already over 1 at 0.3 eV, the lowest energy that is looked at, so no onset is given. A clear window, in which it stays under 1 just above the plasmon, is looked for only where the plasmon lies under 5 eV.", "At 633 nm, by axis, ε is −2.3 + 18i along b, −0.89 + 18i at 21° from c and 7.4 + 18i at 42° from a. Depending on the polarisation, the reflectance runs from 48 to 54%, a contrast of 6 points.", "The absorption of a small sphere of it in water has no strong, clear peak between 0.5 and 5 eV, but rises to 64 μm² per μm³ by 5 eV. The sphere's plasmon needs ε₁ near −3.5 and a small ε₂.", "From 0.77 eV to 2.74 eV, ε₁ is negative for one polarisation and positive for another, and that is the widest of several such stretches. But to count as hyperbolic it has to be larger in size than ε₂ in both, and no such range is 0.05 eV wide. Within that stretch it comes nearest at 1.24 eV, where ε is −8.1 + 22i at 24° from a and 6.0 + 27i at 46° from c."]}, "run_times": {"this_property": ["r²SCAN single point with independent-particle optics (9 atoms, 432 k-points, 142 bands, k·p interpolation between the k-points): 1.9 min on 16 vCPUs (Intel Xeon)."]}}